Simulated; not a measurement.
{"formula": "Mg6IrPd2", "space_group": "P-3m1", "property": "relaxed structure and formation energy", "method": {"name": "r²SCAN", "program": "dft", "known_error": "On alloys and other crystals with few anions or none in our tests, it missed measured formation enthalpies by 0.05 eV per atom and volumes by 1.5% on average. Its competing phases and elements may have used any of our builds. Put on one zero, their energies agreed within 0.13 meV per atom in nine of ten, but about one magnetic run in fifty ended in another state."}, "notes": ["A learned potential took the relaxation's first steps, and DFT finished it. No distortion of lower symmetry was looked for, except any that an order of spins or orbitals brings, so the crystal may be unstable against one.", "The values with spin–orbit coupling rest on a further run, with no atom moved. All the others leave it out.", "The hull is built from a list of measured and predicted phases of these elements, in the same method. Most of those were relaxed by a learned potential and then loosely by DFT, which in a few left the potential's cell as it was.", "In our tests the cohesive energies of 22 transition metals missed by 0.4 eV per atom on average, and a compound carries its elements' errors in proportion.", "The states at the Fermi level are averaged over about 0.1 eV.", "A label such as Mg1 counts that element's sites, in the structure's order.", "The formation energy is relative to hcp Mg, fcc Ir and fcc Pd (ferromagnetic in r²SCAN, unlike the real metal; the moments lower that metal by about 10 meV per Pd atom).", "Our list of phases has no other structure of this formula, so none was compared."], "structure": {"cell": {"a": 4.563, "c": 8.55}, "sites": [["Mg", "2c", 0, 0, 0.2988], ["Mg", "2d", "1/3", "2/3", 0.0852], ["Mg", "2d", "1/3", "2/3", 0.4373], ["Ir", "1a", 0, 0, 0], ["Pd", "2d", "1/3", "2/3", 0.7598]], "relaxed_in": "r²SCAN", "before_relaxation": {"source": "a calculated one from the Alexandria database", "space_group": "P-3m1", "cell": {"a": 4.59, "c": 8.689}, "sites": [["Mg", "2c", 0, 0, 0.2968], ["Mg", "2d", "1/3", "2/3", 0.0836], ["Mg", "2d", "1/3", "2/3", 0.4359], ["Ir", "1a", 0, 0, 0], ["Pd", "2d", "1/3", "2/3", 0.756]]}}, "values": {"formation_energy_eV_per_atom": -0.407, "energy_above_hull_meV_per_atom": 84, "cohesive_energy_eV_per_atom": 3.25, "band_gap_eV": 0.0, "states_at_fermi_level_per_eV_per_atom": 0.33, "unenhanced_sommerfeld_coefficient_mJ_per_K2_per_mol_of_atoms": 0.79, "density_g_per_cm3": 5.93, "volume_Å3_per_atom": 17.13, "magnetic_order": "none", "formation_energy_with_spin_orbit_eV_per_atom": -0.397, "band_gap_with_spin_orbit_eV": 0.0, "states_at_fermi_level_with_spin_orbit_per_eV_per_atom": 0.34, "dimensions_of_bonding": 3, "is_polar": false, "nearest_neighbours_Å": {"Mg–Ir": 2.56, "Mg–Pd": 2.68}, "neighbours": {"Mg1": "1 Ir at 2.56 Å, 3 Pd at 2.68 Å and 6 Mg (3 at 2.89 and 3 at 3.21 Å)", "Mg2": "3 Ir at 2.73 Å, 4 Pd (1 at 2.78 and 3 at 2.95 Å) and 7 Mg (4 at 3.01 and 3 at 3.21 Å)", "Mg3": "4 Pd (1 at 2.76 and 3 at 3.13 Å) and 7 Mg (3 at 2.84, 3 at 2.89 and 1 at 3.01 Å)", "Ir": "8 Mg (2 at 2.56 and 6 at 2.73 Å) [cube]", "Pd": "11 Mg at 2.68 to 3.13 Å"}, "shortest_distances_of_other_pairs_Å": {"Ir–Pd": 3.34}, "lowest_mixture_of_other_formulas": [{"formula": "Mg3Ir", "space_group": "P6_3cm", "share_of_atoms": 0.444, "formation_energy_eV_per_atom": -0.35, "structure_is_from": "the Materials Project"}, {"formula": "Mg2Pd", "space_group": "Fd-3m", "share_of_atoms": 0.333, "formation_energy_eV_per_atom": -0.528, "structure_is_from": "the Materials Project"}, {"formula": "MgPd", "space_group": "Pm-3m", "share_of_atoms": 0.222, "formation_energy_eV_per_atom": -0.717, "structure_is_from": "the Materials Project"}], "energy_above_that_mixture_meV_per_atom": 84}, "notes_on_the_results": {"notes": ["No lower state came from starting with parallel or opposed spins."]}, "run_times": {"relaxation_and_ground_state": ["The learned potential PET-MAD, first guess at the structure, which DFT may not use (9 atoms): 11 s on 4 vCPUs (AMD EPYC).", "r²SCAN single point, 7 runs (9 atoms): from 3 s (243 k-points, light settings) to 10 s (243 k-points, spin-polarised, light settings) on 4 vCPUs (AMD EPYC), summing to 44 s.", "r²SCAN single point, 3 runs (18 atoms, 128 k-points, spin-polarised, light settings): 13 to 18 s each on 16 vCPUs, summing to 47 s.", "r²SCAN relaxation, 2 runs (9 atoms): 7 s (726 k-points, 4 steps) and 9 s (320 k-points, 5 steps) on 16 vCPUs (AMD EPYC).", "r²SCAN single point with band energies (9 atoms, 375 k-points, bands at 208 k-points): 11 s on 16 vCPUs (AMD EPYC).", "r²SCAN single point with density of states (9 atoms, 196 k-points, 1,568-point k-mesh for the density of states): 7 s on 16 vCPUs (AMD EPYC).", "r²SCAN+SOC single point with density of states (9 atoms, 196 k-points, 1,568-point k-mesh for the density of states): 18 s on 16 vCPUs (AMD EPYC).", "Together these used 30 vCPU-minutes."]}}